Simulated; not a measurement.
{"formula": "Sr2IrNbO6", "space_group": "C2/m", "property": "large polarons", "method": {"name": "r²SCAN, by Fröhlich's model and Feynman's solution of it, from the band masses, the Born charges and the vibrations at Γ", "program": "dft", "known_error": "In our tests on six simple semiconductors and halides, the electrons' coupling lay within 20% of the value that follows from measurements in five (listed by Devreese, arXiv:cond-mat/0004497) and was half of it in CuCl (whose measured phonon we took from memory), and holes, edges of d or f bands and compounds of Pb, Bi or Po weren't tested."}, "notes": ["Spin–orbit coupling is left out. Where an edge is made of the levels of Ir, other than s levels, it can change that carrier's mass severalfold, and the other values change with the mass.", "Masses are in electron masses, at the polar phonons' energy from each band edge, and α is the Fröhlich coupling. The model leaves out short-range forces, which can trap a carrier whatever its α.", "Here k is in the reciprocal vectors of the cell that is given.", "The remaining notes are on the crystal's structure and ground state.", "In our tests on compounds of Rh, Ir, Pd, Pt or Au with oxygen or a halogen, the gap in r²SCAN was typically 30 to 50% narrower than HSE06's, which may itself be too wide.", "With spin–orbit coupling a gap in r²SCAN is usually too narrow, so it needn't be nearer the real one than the gap without."], "caution": "Some of these results are doubtful; see the notes after them.", "values": {"electron_frohlich_coupling": null, "electron_polaron_binding_meV": null, "electron_polaron_mass_m_e": null, "hole_frohlich_coupling": null, "hole_polaron_binding_meV": null, "hole_polaron_mass_m_e": null, "mean_longitudinal_polar_phonon_meV": 61}, "structure": {"cell": {"a": 9.752, "b": 5.603, "c": 5.676, "beta": 125.58}, "sites": [["Sr", "4i", 0.2512, 0, 0.7482], ["Ir", "2a", 0, 0, 0], ["Nb", "2d", 0, 0.5, 0.5], ["O", "4i", 0.2538, 0, 0.1992], ["O", "8j", 0.0286, 0.2524, 0.2833]], "relaxed_in": "r²SCAN", "starting_structure": "a calculated one, made by putting other elements into a structure from the Materials Project or the Crystallography Open Database and relaxing it with the learned potential PET-OMat"}, "ground_state": {"method": "r²SCAN", "program": "dft", "energy_above_hull_meV_per_atom": 4, "magnetic_order": "none"}, "notes_on_the_results": {"notes": ["ε∞ is 6.61 and ε₀ is 22.1, and 1/ε∞ − 1/ε₀, as a mean over directions, is 0.106. The longitudinal polar modes that screen most lie between 19 and 94 meV. One mean stands for them only roughly.", "Electrons, at Γ: the conductivity mass is 0.41, and α uses ⟨√m⟩² = 0.70. Summed over the polar modes, α is 1.38, and with a mean phonon of 61 meV the length √(ħ/2mω) is 9.4 Å. The polaron is bound by 86.1 meV, and its mass is 0.56. With the band's anisotropy, the coupling is taken to add to the polaron's mass as α = 1.60 would in a round band. By direction and band, the masses run from about 0.25 to 3.5 or more, so one mass stands for them only roughly. None of these numbers for the electrons counts as a value, since in r²SCAN another valley at a point near k = (0.27, 0.28, −0.28), or a flat stretch of the band, lies within 0.05 eV of their edge, and the model leaves that out.", "Holes, at the zone-boundary point k = (0.5, 0.5, −0.5): the conductivity mass is 1.7, and α uses ⟨√m⟩² = 3.0. Summed over the polar modes, α is 2.87, and with a mean phonon of 61 meV the length √(ħ/2mω) is 4.5 Å. The polaron is bound by 183 meV, and its mass is 3.4. With the band's anisotropy, the coupling is taken to add to the polaron's mass as α = 3.33 would in a round band. By direction and band, the masses run from about 1.3 to 37 or more, so one mass stands for them only roughly. So heavy a carrier, with so short a length, may really be a small polaron, which this model doesn't describe. None of these numbers for the holes counts as a value, since their band is so far from a parabola that the fitted conductivity mass may be far too light, and since in r²SCAN another valley at the zone-boundary point k = (1, 0, 0), or a flat stretch of the band, lies within 0.05 eV of their edge, and the model leaves that out."]}, "run_times": {"this_property": ["r²SCAN DFPT Γ-point phonons, permittivity and Born charges with their ground state (10 atoms, 5×5×5 k-mesh, further k-points of its own for the field's response): 45 s on 16 vCPUs (AMD EPYC).", "r²SCAN single point with band energies, 6 runs (10 atoms, 4×4×4 k-mesh): from 8 s (bands at 10 k-points) to 12 s (bands at 105 k-points) on 4 vCPUs (AMD EPYC), summing to 55 s.", "r²SCAN single point with band energies (10 atoms, 4×4×4 k-mesh, bands at 189 k-points): 6 s on 16 vCPUs (AMD EPYC).", "Together these used 17 vCPU-minutes."]}}